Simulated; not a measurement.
{"formula": "Ga2SiF6", "space_group": "Pnnm", "property": "lattice thermal conductivity", "of": {"temperature_K": 300}, "method": {"name": "the phonons' Boltzmann equation by relaxation times, with three-phonon and isotope scattering, and wave-like tunnelling between branches, on forces from r²SCAN", "program": "The DFT code and phono3py 4.13, with our own scripts for the force constants", "known_error": "In our tests near 300 K, some in PBEsol, crystals that were too anharmonic for this method or had imaginary modes came out at 0.3 to 4 times the measured value."}, "notes": ["The crystal is taken as perfectly ordered, and any mixing of its elements on one kind of site, as in a solid solution, would usually lower the conductivity, and greatly if their masses differ widely.", "An element's sites are numbered in the order in which the structure lists them.", "Wavevectors q are in the reciprocal axes of the conventional cell.", "The remaining notes are on the crystal's structure and ground state.", "The gap of a halide in r²SCAN is typically 25 to 35% too narrow, by our tests."], "caution": "Some of these results are doubtful; see the notes after them.", "structure": {"cell": {"a": 7.27, "b": 7.873, "c": 5.353}, "sites": [["Ga", "4g", 0.4263, 0.2182, 0], ["Si", "2a", 0, 0, 0], ["F", "4g", 0.1108, 0.1902, 0], ["F", "8h", 0.1457, 0.9284, 0.2245]], "relaxed_in": "r²SCAN", "starting_structure": "a calculated one from the Alexandria database"}, "values": {"conductivity_W_per_m_K": null}, "ground_state": {"method": "r²SCAN", "program": "dft", "energy_above_hull_meV_per_atom": 104, "magnetic_order": "none"}, "notes_on_the_results": {"notes": ["The conductivity isn't settled, since the fitted force constants give imaginary phonons, among them one of 3i cm⁻¹ at q = (0, 1/6, 0) (in the Brillouin zone of Pnnm), moving the atoms mostly along c, with 48% of its kinetic energy on Ga and 42% on F (29% on F2 and 14% on F1), which may be the fit's error or a real instability.", "With the imaginary modes simply left out, phono3py gives 0.74 W/(m K) at 300 K, as a mean over directions, with principal values from 0.52 to 1.1. That is by relaxation times and tunnelling, and without four-phonon scattering. It may be far off, and counts as no value. In our test in DFT, five real crystals with modes of up to 110i cm⁻¹ came out at 0.3 to 1.9 times their measured conductivities.", "In its harmonic spectrum, by frozen waves, a mode at Γ or on the zone's boundary is too soft, beside the calculation's noise, to be sure of its frequency or that it's real.", "The remaining notes are on the crystal's structure and ground state.", "The crystal's relaxation began in space group P2_1/c with 18 atoms in the primitive cell, and ended within 0.03 Å of the higher symmetry of space group Pnnm."]}, "run_times": {"this_property": ["Drawing of randomly displaced supercells: 2 s on 4 vCPUs (AMD EPYC).", "r²SCAN single point, 70 runs: from 5 s (90 atoms, 2 k-points) to 53 s (90 atoms, 6 k-points) on 16 vCPUs, summing to 12 min.", "r²SCAN single point, 12 runs: from 11 s (54 atoms, 4 k-points) to 14 s (72 atoms, 2 k-points) on 4 vCPUs (AMD EPYC), summing to 2.5 min.", "r²SCAN DFPT permittivity and Born charges with their ground state (18 atoms, 36 k-points, further k-points of its own for the field's response): 16 s on 16 vCPUs (AMD EPYC).", "phono3py, harmonic phonons, after a fit of force constants to given forces (18 atoms, 441 q-points): 61 s on 16 vCPUs (Intel Xeon).", "phono3py, phonon Boltzmann transport by relaxation times with three-phonon scattering, after a fit of force constants to given forces (18 atoms, 441 q-points): 2.1 min on 16 vCPUs (Intel Xeon).", "Together these used 4.3 vCPU-hours."]}}